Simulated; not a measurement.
{"formula": "Dy(IO3)3·2H2O", "space_group": "P-1", "property": "refractive index and optical absorption", "method": {"name": "r²SCAN+rVV10 by independent particles, moved to HSE06's gap, without excitons, local fields, phonons or spin–orbit coupling", "program": "our DFT code", "known_error": "We have no test with 4f electrons held in the core, and in our tests on 54 other crystals with direct gaps over 1.2 eV, it missed the refractive index measured below the gap by 3% on average."}, "notes": ["Local fields would lower the index and the absorption most for light polarised perpendicular to its layers. In our tests on four layered semiconductors, that index less the one within the layers was 0.2 to 0.6 too high, so a large birefringence may be half the real one, and a small one many times too small or of the wrong sign. If p, d or f levels of I form a band edge, spin–orbit coupling mixes them, which can brighten a weak or forbidden transition, though not one that parity forbids, and can shrink the spread between polarisations. The 4f electrons of Dy are held in the core, so every transition from or to them is missing, and the real crystal can absorb light below these onsets.", "Coordinates of k are in the reciprocal axes of the conventional cell.", "The remaining notes are on the crystal's structure and ground state.", "Dy is calculated as trivalent, with its 4f electrons held in the core, so their moment and levels are left out. Its PAW file is pslibrary's, regenerated with an added f projector that was set by agreement with VASP.", "The gap in r²SCAN+rVV10 is usually too narrow, but the 4f levels that are left out, above all Pr's and Tb's, can really lie inside a wide gap, and make the real one narrower still.", "The ground state's values with spin–orbit coupling are our DFT code's without it, plus the changes that VASP finds in r²SCAN, since our DFT code can't add it with our PAW files that hold 4f electrons in the core."], "values": {"refractive_index_at_long_wavelengths": 1.93, "electronic_permittivity": 3.74, "refractive_index_at_589_nm": 1.98, "refractive_index_at_589_nm_by_polarisation": {"at 13° from b": 1.94, "at 41° from a": 1.97, "at 9° from c": 2.01}, "birefringence_at_long_wavelengths": 0.057, "birefringence_at_589_nm": 0.063, "abbe_number": 31, "onset_of_direct_absorption_at_1_per_μm_eV": 5.22, "onset_above_band_gap_eV": 0.12, "onset_of_direct_absorption_at_10_per_μm_eV": 5.45, "direct_absorption_at_589_nm_per_μm": 0, "efficiency_of_an_ideal_solar_cell_0.5_μm_thick_by_direct_absorption_percent": 0.0}, "structure": {"cell": {"a": 6.974, "b": 7.093, "c": 10.473, "alpha": 94.04, "beta": 104.65, "gamma": 109.48}, "sites": [["Dy", "2i", 0.1129, 0.4135, 0.2889], ["H", "2i", 0.1208, 0.2566, 0.9011], ["H", "2i", 0.1958, 0.0733, 0.893], ["H", "2i", 0.18, 0.0234, 0.3133], ["H", "2i", 0.2907, 0.0903, 0.2031], ["I", "2i", 0.2804, 0.7276, 0.0373], ["I", "2i", 0.2793, 0.3542, 0.6677], ["I", "2i", 0.3117, 0.8506, 0.5708], ["O", "2i", 0.0851, 0.63, 0.128], ["O", "2i", 0.0909, 0.8574, 0.6308], ["O", "2i", 0.1039, 0.8067, 0.9115], ["O", "2i", 0.1492, 0.7387, 0.3979], ["O", "2i", 0.227, 0.136, 0.267], ["O", "2i", 0.2242, 0.5597, 0.7488], ["O", "2i", 0.2419, 0.2204, 0.8945], ["O", "2i", 0.2886, 0.4667, 0.5166], ["O", "2i", 0.3935, 0.1134, 0.5425], ["O", "2i", 0.4394, 0.9716, 0.1402], ["O", "2i", 0.4368, 0.5487, 0.2435]], "relaxed_in": "r²SCAN+rVV10", "starting_structure": "a calculated one from the Materials Project"}, "ground_state": {"method": "r²SCAN+rVV10", "program": "our DFT code", "energy_above_hull_meV_per_atom": 0, "magnetic_order_without_4f_moments": "none"}, "notes_on_the_results": {"notes": ["Every transition is moved up by 0.98 eV, which makes the least direct gap 5.11 eV, as in HSE06. That is also its band gap.", "The transition across r²SCAN+rVV10's least direct gap, at the zone-boundary point k = (0.5, 0, 0), is forbidden or nearly so: its Kane energy 2|p|²/m is under 0.01 eV. The first transition at that point whose mean Kane energy is 1 eV or more lies 0.50 eV higher.", "Some polarisation reaches 1 per μm at 5.20 eV, and at 5.37 eV all of them do, a spread of 0.16 eV. The first polarisation lies at 18° from a and the last at 45° from c, 89° apart.", "Up to 12 eV, the mean ε₂, smoothed by 0.1 eV, has a peak of 4.8 at 6.5 eV.", "The onsets share the error of HSE06's gap. In our tests on crystals other than halides to which it gave 4 to 6 eV, HSE06 missed 14 measured band gaps by 0.4 eV on average, nearly always too narrow, and 28 edges of absorption by as much, either way."]}, "run_times": {"this_property": ["Our DFT code, HSE06 single point with band energies (38 atoms, 18 k-points, bands at 7 k-points): 6.8 min on 16 vCPUs (AMD EPYC).", "Our DFT code, r²SCAN+rVV10 single point with independent-particle optics (38 atoms, 48 k-points, 247 bands, k·p interpolation between the k-points): 82 s on 16 vCPUs (AMD EPYC).", "Our DFT code, r²SCAN+rVV10 single point with independent-particle optics (38 atoms, 48 k-points, 1 k-point for the optics, 72 empty bands): 42 s on 16 vCPUs (AMD EPYC).", "Together these used 2.4 vCPU-hours."]}}